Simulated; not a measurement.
{"formula": "EuYCl4", "space_group": "C2/c", "property": "band gap", "method": {"name": "HSE06, without phonons or spin–orbit coupling", "program": "dft", "known_error": "In our tests HSE06 left no gap in two magnets that are measured to have one of about 1 eV or more."}, "notes": ["The calculation keeps the crystal's symmetry, so it could miss a gap that needs orbitals or charges to order, or atoms to pair.", "The remaining notes are on the crystal's structure and ground state.", "r²SCAN can make the volume of a compound of divalent Eu 5% too small."], "caution": "The crystal's structure or ground state is in some doubt; see the notes after the results.", "values": {"band_gap_eV": 0.0}, "structure": {"cell": {"a": 8.808, "b": 12.67, "c": 6.427, "beta": 124.07}, "sites": [["Y", "4e", 0, 0.0021, 0.25], ["Eu", "4e", 0, 0.6362, 0.25], ["Cl", "8f", 0.1164, 0.1755, 0.0829], ["Cl", "8f", 0.2012, 0.4393, 0.2689]], "relaxed_in": "r²SCAN+rVV10", "starting_structure": "a guess, made by putting other elements into a known structure and scaling its cell"}, "ground_state": {"method": "r²SCAN+rVV10", "program": "dft", "energy_above_hull_meV_per_atom": 52, "band_gap_eV": 0.0, "magnetic_order": "ferromagnetic", "kind_of_order_is_decided_in_this_method": false}, "notes_on_the_results": {"notes": ["The valence and conduction bands overlap, by at least 0.21 eV.", "Neither spin has a gap at the Fermi level in HSE06.", "The remaining notes are on the crystal's structure and ground state.", "The magnetic order is undecided, since the lowest states are too close to rank with confidence.", "r²SCAN puts europium's filled 4f states too high, which often closes a gap, and then makes its magnetic order unreliable. In that functional the crystal's electrons nearly fill whole bands, so the real one may well be a semiconductor.", "r²SCAN+rVV10 can choose the wrong magnetic order in a metal."]}, "run_times": {"this_property": ["HSE06 single point with band energies (12 atoms, 60 k-points, bands at 5 k-points, spin-polarised): 93 s on 16 vCPUs (Intel Xeon).", "PBEsol+U single point (12 atoms, 12 k-points, spin-polarised): 5 s on 4 vCPUs (Intel Xeon).", "HSE06 single point (12 atoms, 60 k-points, spin-polarised): 75 s on 16 vCPUs (Intel Xeon).", "Together these used 45 vCPU-minutes."]}}